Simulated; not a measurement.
{"formula": "Pd5Pt5Au2", "space_group": "P-1", "property": "Bader charges", "method": {"name": "r²SCAN, with Bader's analysis of the density", "program": "our DFT code", "known_error": "In our tests on over 100 crystals, our DFT code's and VASP's mean charges of an element differed by 0.01 e in the median, and by about 0.3 e at most, in perchlorates, where our DFT code's match a calculation with all the electrons."}, "notes": ["Sites are numbered by element in the order of the structure's list, and are given only where an element's atoms differ by 0.05 e or more.", "A Bader charge is not an oxidation state: in a salt it's usually smaller, and in an alloy it also counts how the atoms share the space.", "Our own script averages the atoms' charges, and gives any maximum of the density on a bond between two like atoms of a non-metal or metalloid to those atoms.", "Electrons between the atoms, as in an electride, count as an atom's unless the density has a maximum there.", "The values leave out spin–orbit coupling."], "caution": "The crystal's structure or ground state is in some doubt; see the notes after the results.", "values": {"mean_charges_e": {"Pd": 0.12, "Pt": -0.1, "Au": -0.04}, "charges_of_unlike_sites_e": {"Pt1": -0.14, "Pt2": -0.1, "Pt3": -0.09}, "mean_basin_volumes_Å3": {"Pd": 14.3, "Pt": 16.4, "Au": 16.1}}, "structure": {"cell": {"a": 4.853, "b": 4.847, "c": 9.247, "alpha": 94.29, "beta": 95.5, "gamma": 119.92}, "sites": [["Pd", "1a", 0, 0, 0], ["Pd", "2i", 0.1614, 0.8293, 0.5006], ["Pd", "2i", 0.2518, 0.2512, 0.7493], ["Pt", "1h", 0.5, 0.5, 0.5], ["Pt", "2i", 0.0862, 0.4182, 0.2504], ["Pt", "2i", 0.3279, 0.6616, 0.0004], ["Au", "2i", 0.4175, 0.0839, 0.2511]], "relaxed_in": "r²SCAN", "starting_structure": "a calculated one from the Alexandria database"}, "ground_state": {"method": "r²SCAN", "program": "our DFT code", "energy_above_hull_meV_per_atom": 55, "magnetic_order": "ferromagnetic", "kind_of_order_is_decided_in_this_method": false}, "notes_on_the_results": {"notes": ["The remaining notes are on the crystal's structure and ground state.", "The magnetic order is undecided, since the lowest states are too close to rank with confidence. DFT often gives a metal weak moments that the real one lacks, so this one's may not be real.", "The moments vanish in a run with spin–orbit coupling, so the magnetic order that is given may exist only without it."]}, "run_times": {"this_property": ["Our DFT code, r²SCAN single point with Bader charges (12 atoms, 500 k-points, spin-polarised): 3.2 min on 16 vCPUs (Intel Xeon)."]}}